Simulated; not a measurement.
{"series": "Ions by the loss of F from TiHFₙ, in the gas", "what_changes": "the number of F ligands, n", "about": "These values are gathered from the members' own records, and the series may have further members that aren't given here. A pair of members is compared in the methods that have both. The methods disagree on it if two put it in opposite orders, each by more than any stated margin, and it's otherwise too close to tell if one is within that margin. Signs are counted likewise. A percentage is null where the mean size is within the margin. Agreement between methods doesn't show that they're right.", "quantities": [{"quantity": "the threshold at 0 K of dissociative attachment, with the electron on what is lost, in eV", "methods_and_checks": ["A threshold is the least energy that an electron has to bring for the parts at rest, with no barrier or resonance calculated, and a negative one means that the step gives out energy. Single points in PySCF, in a triple-zeta basis with diffuse functions (quadruple zeta for CCSD(T)), on ωB97X-D3(BJ) structures, with a shared spin–orbit shift and, unless the value is vertical, zero-point energy. A member may never have been made. Each ion has the lowest form that any start reached. Other isomers weren't searched for, and may lie lower. Thresholds of attachment aren't checked against measurements."], "members": [{"member": "e⁻ + TiHF → TiH + F⁻", "ωB97M-V": 2.99, "PBE0-D3(BJ)": 2.94, "r²SCAN-D4": 3.04, "B2GP-PLYP-D3(BJ)": 3.0, "CCSD(T)": 3.14}, {"member": "e⁻ + TiHF2 → TiHF + F⁻", "ωB97M-V": 2.99, "PBE0-D3(BJ)": 3.02, "r²SCAN-D4": 3.18, "B2GP-PLYP-D3(BJ)": 3.02, "CCSD(T)": 3.2}, {"member": "e⁻ + TiHF3 → TiHF2 + F⁻", "ωB97M-V": 2.48, "PBE0-D3(BJ)": 2.6, "r²SCAN-D4": 2.93, "B2GP-PLYP-D3(BJ)": 2.58, "CCSD(T)": 2.68}], "agreement": {"margin": 0.05, "all methods": {"on_each_member's_sign": {"agree": 3, "disagree": 0}, "on_each_pair's_order": {"agree": 2, "disagree": 0, "too_close_to_tell": 1}}, "PBE0-D3(BJ) against ωB97M-V": {"on_each_member's_sign": {"agree": 3, "disagree": 0}, "on_each_pair's_order": {"agree": 2, "disagree": 0, "too_close_to_tell": 1}, "mean_difference": 0.0333, "mean_absolute_difference_as_percent_of_the_mean_size": 2.4, "mean_absolute_difference_in_changes_between_members_as_percent_of_their_mean_size": 33.3}, "r²SCAN-D4 against ωB97M-V": {"on_each_member's_sign": {"agree": 3, "disagree": 0}, "on_each_pair's_order": {"agree": 2, "disagree": 0, "too_close_to_tell": 1}, "mean_difference": 0.23, "mean_absolute_difference_as_percent_of_the_mean_size": 8.2, "mean_absolute_difference_in_changes_between_members_as_percent_of_their_mean_size": 78.4}, "B2GP-PLYP-D3(BJ) against ωB97M-V": {"on_each_member's_sign": {"agree": 3, "disagree": 0}, "on_each_pair's_order": {"agree": 2, "disagree": 0, "too_close_to_tell": 1}, "mean_difference": 0.0467, "mean_absolute_difference_as_percent_of_the_mean_size": 1.7, "mean_absolute_difference_in_changes_between_members_as_percent_of_their_mean_size": 17.6}, "CCSD(T) against ωB97M-V": {"on_each_member's_sign": {"agree": 3, "disagree": 0}, "on_each_pair's_order": {"agree": 2, "disagree": 0, "too_close_to_tell": 1}, "mean_difference": 0.187, "mean_absolute_difference_as_percent_of_the_mean_size": 6.6, "mean_absolute_difference_in_changes_between_members_as_percent_of_their_mean_size": 11.8}}}, {"quantity": "the threshold at 0 K of dissociative ionisation, in eV", "methods_and_checks": ["A threshold is the least energy that an electron has to bring for the parts at rest, with no barrier or resonance calculated, and a negative one means that the step gives out energy. Single points in PySCF, in a triple-zeta basis with diffuse functions (quadruple zeta for CCSD(T)), on ωB97X-D3(BJ) structures, with a shared spin–orbit shift and, unless the value is vertical, zero-point energy. A member may never have been made. Each ion has the lowest form that any start reached. Other isomers weren't searched for, and may lie lower. The check that follows covers only the members that are marked as within it. On 16 measured thresholds of dissociative ionisation (of halomethanes, three hydrides and three carbonyls), ωB97M-V is off by a mean of 0.25 eV (2.1%), which passes the limit of 3% that was set beforehand, as do its trends."], "members": [{"member": "e⁻ + TiHF → TiH⁺ + F + 2 e⁻", "ωB97M-V": 12.82, "PBE0-D3(BJ)": 12.86, "r²SCAN-D4": 13.17, "B2GP-PLYP-D3(BJ)": 12.88, "CCSD(T)": 13.05}, {"member": "e⁻ + TiHF2 → TiHF⁺ + F + 2 e⁻", "ωB97M-V": 13.94, "PBE0-D3(BJ)": 13.89, "r²SCAN-D4": 14.11, "B2GP-PLYP-D3(BJ)": 14.02, "CCSD(T)": 14.16}, {"member": "e⁻ + TiHF3 → TiHF2⁺ + F + 2 e⁻", "ωB97M-V": 14.86, "PBE0-D3(BJ)": 14.8, "r²SCAN-D4": 14.94, "B2GP-PLYP-D3(BJ)": 14.93, "CCSD(T)": 14.99}], "agreement": {"margin": 0.05, "all methods": {"on_each_member's_sign": {"agree": 3, "disagree": 0}, "on_each_pair's_order": {"agree": 3, "disagree": 0}}, "PBE0-D3(BJ) against ωB97M-V": {"on_each_member's_sign": {"agree": 3, "disagree": 0}, "on_each_pair's_order": {"agree": 3, "disagree": 0}, "mean_difference": -0.0233, "mean_absolute_difference_as_percent_of_the_mean_size": 0.4, "mean_absolute_difference_in_changes_between_members_as_percent_of_their_mean_size": 4.9}, "r²SCAN-D4 against ωB97M-V": {"on_each_member's_sign": {"agree": 3, "disagree": 0}, "on_each_pair's_order": {"agree": 3, "disagree": 0}, "mean_difference": 0.2, "mean_absolute_difference_as_percent_of_the_mean_size": 1.4, "mean_absolute_difference_in_changes_between_members_as_percent_of_their_mean_size": 13.2}, "B2GP-PLYP-D3(BJ) against ωB97M-V": {"on_each_member's_sign": {"agree": 3, "disagree": 0}, "on_each_pair's_order": {"agree": 3, "disagree": 0}, "mean_difference": 0.07, "mean_absolute_difference_as_percent_of_the_mean_size": 0.5, "mean_absolute_difference_in_changes_between_members_as_percent_of_their_mean_size": 1.0}, "CCSD(T) against ωB97M-V": {"on_each_member's_sign": {"agree": 3, "disagree": 0}, "on_each_pair's_order": {"agree": 3, "disagree": 0}, "mean_difference": 0.193, "mean_absolute_difference_as_percent_of_the_mean_size": 1.4, "mean_absolute_difference_in_changes_between_members_as_percent_of_their_mean_size": 4.9}}}, {"quantity": "the threshold at 0 K of dissociative attachment, with the electron on what remains, in eV", "methods_and_checks": ["A threshold is the least energy that an electron has to bring for the parts at rest, with no barrier or resonance calculated, and a negative one means that the step gives out energy. Single points in PySCF, in a triple-zeta basis with diffuse functions (quadruple zeta for CCSD(T)), on ωB97X-D3(BJ) structures, with a shared spin–orbit shift and, unless the value is vertical, zero-point energy. A member may never have been made. Each ion has the lowest form that any start reached. Other isomers weren't searched for, and may lie lower. Thresholds of attachment aren't checked against measurements."], "members": [{"member": "e⁻ + TiHF → TiH⁻ + F", "ωB97M-V": 5.65, "PBE0-D3(BJ)": 5.6, "r²SCAN-D4": 5.78, "B2GP-PLYP-D3(BJ)": 5.72, "CCSD(T)": 5.66}, {"member": "e⁻ + TiHF2 → TiHF⁻ + F", "note": "The quartet of TiHF⁻ lies too close to its doublet to be sure of its spin. In ωB97M-V, TiHF⁻ is a mixture of spins (⟨S²⟩ is 1.05, against 0.75 for a pure doublet), and no energy is corrected for that.", "ωB97M-V": 5.65, "PBE0-D3(BJ)": 5.59, "r²SCAN-D4": 5.81, "B2GP-PLYP-D3(BJ)": 5.82, "CCSD(T)": 5.79}, {"member": "e⁻ + TiHF3 → TiHF2⁻ + F", "ωB97M-V": 4.68, "PBE0-D3(BJ)": 4.67, "r²SCAN-D4": 5.16, "B2GP-PLYP-D3(BJ)": 4.87, "CCSD(T)": 4.96}], "agreement": {"margin": 0.05, "all methods": {"on_each_member's_sign": {"agree": 3, "disagree": 0}, "on_each_pair's_order": {"agree": 2, "disagree": 0, "too_close_to_tell": 1}}, "PBE0-D3(BJ) against ωB97M-V": {"on_each_member's_sign": {"agree": 3, "disagree": 0}, "on_each_pair's_order": {"agree": 2, "disagree": 0, "too_close_to_tell": 1}, "mean_difference": -0.04, "mean_absolute_difference_as_percent_of_the_mean_size": 0.8, "mean_absolute_difference_in_changes_between_members_as_percent_of_their_mean_size": 5.2}, "r²SCAN-D4 against ωB97M-V": {"on_each_member's_sign": {"agree": 3, "disagree": 0}, "on_each_pair's_order": {"agree": 2, "disagree": 0, "too_close_to_tell": 1}, "mean_difference": 0.257, "mean_absolute_difference_as_percent_of_the_mean_size": 4.8, "mean_absolute_difference_in_changes_between_members_as_percent_of_their_mean_size": 36.1}, "B2GP-PLYP-D3(BJ) against ωB97M-V": {"on_each_member's_sign": {"agree": 3, "disagree": 0}, "on_each_pair's_order": {"agree": 2, "disagree": 0, "too_close_to_tell": 1}, "mean_difference": 0.143, "mean_absolute_difference_as_percent_of_the_mean_size": 2.7, "mean_absolute_difference_in_changes_between_members_as_percent_of_their_mean_size": 12.4}, "CCSD(T) against ωB97M-V": {"on_each_member's_sign": {"agree": 3, "disagree": 0}, "on_each_pair's_order": {"agree": 2, "disagree": 0, "too_close_to_tell": 1}, "mean_difference": 0.143, "mean_absolute_difference_as_percent_of_the_mean_size": 2.7, "mean_absolute_difference_in_changes_between_members_as_percent_of_their_mean_size": 27.8}}}]}